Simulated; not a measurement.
{"formula": "Y2Cr2C3", "space_group": "C2/m", "property": "a calculation that gave no result", "of": {"calculation": "magnetocrystalline anisotropy", "settings": {"functional": "r2SCAN", "self-consistent": false}}, "method": {"name": "magnetocrystalline anisotropy, for the crystal as relaxed in r²SCAN", "program": "dft"}, "notes": ["The remaining notes are on the crystal's structure and ground state.", "r²SCAN can give a metal moments that are too large, or that the real one lacks, and can choose the wrong order."], "structure": {"cell": {"a": 10.408, "b": 3.398, "c": 5.547, "beta": 105.75}, "sites": [["Y", "4i", 0.3943, 0, 0.6824], ["Cr", "4i", 0.1562, 0, 0.8906], ["C", "2a", 0, 0, 0], ["C", "4i", 0.2874, 0, 0.2276]], "relaxed_in": "r²SCAN", "starting_structure": "a calculated one from the Materials Project"}, "ground_state": {"method": "r²SCAN", "program": "dft", "energy_above_hull_meV_per_atom": 0, "magnetic_order": "antiferromagnetic"}, "notes_on_the_results": {"notes": ["The anisotropy is not settled, since the spins' response to spin–orbit coupling comes out unstable. An unstable response may be the method's fault, or the calculated collinear order may be no minimum."]}, "run_times": {"this_calculation": ["r²SCAN single point with force-theorem magnetic anisotropy, stopped by an error, 3 runs (14 atoms, 216 k-points, spin-polarised): 34 s to 2.5 min each on 16 vCPUs, summing to 4.0 min."]}}